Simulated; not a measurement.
{"formula": "PtAsSe4", "space_group": "C2/m", "property": "plasma frequency and Fermi velocity", "method": {"name": "r²SCAN+rVV10", "program": "The DFT code and BoltzTraP2 26.3.1", "known_error": "In our tests on 28 metals, its plasma frequencies missed the measured ones by 13% in the median and were mostly too high, most of all in the magnets Fe and FeSn, at 1.7 and 2.6 times the measured."}, "notes": ["BoltzTraP2 interpolated the bands from 434 irreducible k-points. The sums over the Fermi surface are at 300 K, without spin–orbit coupling. The plasma frequency is Drude's, unscreened. All electrons are taken to have one mean free path λ, which isn't calculated. Correlations that make electrons heavier are left out."], "structure": {"cell": {"a": 13.074, "b": 3.637, "c": 6.346, "beta": 118.1}, "sites": [["Pt", "2a", 0, 0, 0], ["As", "2d", 0, 0.5, 0.5], ["Se", "4i", 0.1293, 0, 0.8052], ["Se", "4i", 0.3772, 0, 0.7237]], "relaxed_in": "r²SCAN+rVV10", "starting_structure": "a calculated one from the Alexandria database"}, "values": {"plasma_frequency_eV": 2.47, "rms_fermi_velocity_1e5_m_per_s": 3.47, "resistivity_times_mean_free_path_1e-16_ohm_m2": 29.9, "lowest_plasma_frequency_eV": 1.52, "highest_plasma_frequency_eV": 3.04, "resistivity_times_mean_free_path_along_best_axis_1e-16_ohm_m2": 21.5, "resistivity_times_mean_free_path_along_worst_axis_1e-16_ohm_m2": 66.1}, "ground_state": {"method": "r²SCAN+rVV10", "program": "dft", "energy_above_hull_meV_per_atom": 48, "magnetic_order": "none"}, "notes_on_the_results": {"notes": ["The plasma frequency is 3.04 eV along b, 2.60 at 19° from the normal to the bc plane and 1.52 at 19° from c, with a root mean square of 2.47. On their own k-mesh, these sums have 0.43 states per eV and atom at the Fermi level.", "The resistivity times λ is 21.5 × 10⁻¹⁶ Ω m² along b, 26.0 at 19° from the normal to the bc plane and 66.1 at 19° from c, with a harmonic mean of 29.9."]}, "run_times": {"this_property": ["r²SCAN+rVV10 single point with band energies, 3 runs (6 atoms, 384 k-points): from 9 s (bands at 152 k-points) to 14 s (bands at 320 k-points) on 16 vCPUs (AMD EPYC), summing to 37 s.", "BoltzTraP2, band interpolation and Boltzmann transport, 2 runs (6 atoms, 3 bands): 3 s (152 irreducible k-points) and 3 s (434 irreducible k-points) on 4 vCPUs (AMD EPYC).", "Together these used 10 vCPU-minutes."]}}